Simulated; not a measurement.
{"formula": "SrInAlF6", "space_group": "P312", "property": "refractive index and optical absorption", "method": {"name": "r²SCAN by independent particles, moved to HSE06's gap, without excitons, local fields, phonons or spin–orbit coupling", "program": "dft", "known_error": "In our tests on 54 crystals with direct gaps over 1.2 eV, it missed the refractive index measured below the gap by 3% on average, while Abbe numbers were about a quarter too high, and absorption near the edge was often only half the measured."}, "notes": ["The onsets rest on HSE06's gap, which is too narrow in such halides, and leave out excitons, which lower a real edge and so take back part of that error. In our tests on five, that gap lay from 1.5 eV under the measured edge of absorption to 0.3 above it.", "The remaining notes are on the crystal's structure and ground state.", "The gap of a halide in r²SCAN is typically 25 to 35% too narrow, by our tests."], "structure": {"cell": {"a": 5.836, "c": 5.395}, "sites": [["Sr", "1a", 0, 0, 0], ["In", "1d", "1/3", "2/3", 0.5], ["Al", "1e", "2/3", "1/3", 0], ["F", "6l", 0.4063, 0.0798, 0.8085]], "relaxed_in": "r²SCAN", "starting_structure": "a calculated one from the Alexandria database"}, "values": {"refractive_index_at_long_wavelengths": 1.54, "electronic_permittivity": 2.38, "refractive_index_at_589_nm": 1.57, "refractive_index_at_589_nm_by_polarisation": {"across c": 1.58, "along c": 1.55}, "birefringence_at_long_wavelengths": 0.02, "birefringence_at_589_nm": 0.023, "abbe_number": 27, "onset_of_direct_absorption_at_1_per_μm_eV": 5.19, "onset_above_band_gap_eV": 0.14, "onset_of_direct_absorption_at_10_per_μm_eV": 5.24, "direct_absorption_at_589_nm_per_μm": 0, "efficiency_of_an_ideal_solar_cell_0.5_μm_thick_by_direct_absorption_percent": 0.0}, "ground_state": {"method": "r²SCAN", "program": "dft", "energy_above_hull_meV_per_atom": 128, "magnetic_order": "none"}, "notes_on_the_results": {"notes": ["Every transition is moved up by 0.73 eV, which makes the least direct gap 5.19 eV, as in HSE06. The band gap in HSE06 is 5.06 eV, and without phonons nothing is absorbed between the two.", "The transition across r²SCAN's least direct gap, at M, is allowed: its Kane energy 2|p|²/m is 2.11 eV, as a mean over polarisations (3.2 across c and 0.00 along c).", "Some polarisation reaches 1 per μm at 5.19 eV, and at 5.33 eV all of them do, a spread of 0.14 eV. By axis, it is first reached at 5.19 eV across c and 5.33 eV along c.", "Up to 12 eV, the mean ε₂, smoothed by 0.1 eV, has peaks of 3.1 at 5.9 eV, 3.7 at 6.5 eV and 1.3 at 9.3 eV."]}, "run_times": {"this_property": ["HSE06 single point with band energies (9 atoms, 4×4×4 k-mesh, bands at 1 k-point): 15 s on 16 vCPUs (AMD EPYC).", "r²SCAN single point with independent-particle optics (9 atoms, 150 k-points, 72 bands, k·p interpolation between the k-points): 33 s on 4 vCPUs (AMD EPYC).", "r²SCAN single point with independent-particle optics (9 atoms, 150 k-points, 1 k-point for the optics, 23 empty bands): 11 s on 4 vCPUs (AMD EPYC).", "Together these used 6.9 vCPU-minutes."]}}